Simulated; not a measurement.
{"formula": "YPd2Au", "space_group": "P4/mmm", "property": "Mössbauer parameters", "of": {"nucleus": "197Au"}, "method": {"name": "r²SCAN", "program": "dft", "known_error": "Those of linear gold(I) were 11 to 38% too small, and those of square-planar gold(III) up to 1.9 mm/s off, most of all where the measured one is near zero."}, "notes": ["Spin–orbit coupling is left out, which can move the gradients at and beside Au. In our tests it moved some heavy elements' by next to nothing, and Bi's in Bi₂Se₃ by over half.", "The line was fitted to shifts from −1.47 to +2.45 mm/s, so one outside that range may be further off."], "values": {"sites": {"Au": {"isomer_shift_mm_per_s": null, "quadrupole_splitting_mm_per_s": -1.57, "Vzz_1e21_V_per_m2": -14.8, "asymmetry": 0, "Vzz_axis": "along c"}}}, "structure": {"cell": {"a": 4.21, "c": 4.018}, "sites": [["Y", "1a", 0, 0, 0], ["Pd", "2e", 0, 0.5, 0.5], ["Au", "1c", 0.5, 0.5, 0]], "relaxed_in": "r²SCAN", "starting_structure": "a calculated one from the Alexandria database"}, "ground_state": {"method": "r²SCAN", "program": "dft", "energy_above_hull_meV_per_atom": 10, "magnetic_order": "none"}, "notes_on_the_results": {"notes": ["The parameters are for atoms at rest. Velocities are for the γ ray of 77.3 keV. The splitting has the sign of eQVzz, for the ground level's tabulated quadrupole moment Q of +547 mb (Stone, IAEA, INDC(NDS)-0833, 2021).", "At Au the isomer shift comes out as +3.65 mm/s.", "By Löwdin's projections in the DFT code, Au's d orbitals hold 9.62 electrons, and dxy + dx²−y² − (dxz + dyz)/2 − dz² is −0.03, with z along the axis of Vzz. These counts move charge from anions to cations, so they compare only between sites with like neighbours, and to about 0.03 electron. A positive imbalance makes Vzz more positive, but uneven p orbitals, which aren't counted, often outweigh it.", "The isomer shift is against a source in Pt, from the density at the nucleus by a straight line that is fitted to the measured shifts of 12 sites. It misses those by nearly a fifth of their range, so the shift isn't given as a value."]}, "run_times": {"this_property": ["r²SCAN single point with electric field gradients (4 atoms, 13,718 k-points): 64 s on 4 vCPUs (Intel Xeon).", "r²SCAN single point with electric field gradients on a coarser k-mesh as a check (4 atoms, 5,488 k-points): 28 s on 4 vCPUs (Intel Xeon).", "r²SCAN single point (4 atoms, 2,816 k-points): 20 s on 4 vCPUs (AMD EPYC).", "Together these used 7.5 vCPU-minutes."]}}